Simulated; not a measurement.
{"series": "Loss of an alkene from NEt2 in M(NEt2)5, in the gas", "what_changes": "the central atom, M", "about": "These values are gathered from the members' own records, and the series may have further members that aren't given here. A pair of members is compared in the methods that have both. The methods disagree on it if two put it in opposite orders, each by more than any stated margin, and it's otherwise too close to tell if one is within that margin. Signs are counted likewise. A percentage is null where the mean size is within the margin. Agreement between methods doesn't show that they're right.", "quantities": [{"quantity": "the reaction's enthalpy at 298 K, in kJ/mol", "methods_and_checks": ["Single points, in Gaussian bases, on PBE0-D3(BJ) structures, with shared vibrational and spin–orbit terms. CCSD(T) is in a triple-zeta basis, with MP2's correction to quadruple zeta. A member may never have been made. The check that follows covers only the members that are marked as within it. On 16 measured enthalpies of reductive elimination (of H2, CH4, SiH4 or a halogen, mostly from groups 13 and 14), ωB97M-V is off by a mean of 11 kJ/mol (3.7%), and passes the marks that were set beforehand."], "members": [{"member": "Nb(NEt2)5", "ωB97M-V": 74.2, "PBE0-D3(BJ)": 84.7, "r²SCAN-D4": 76.0, "ωB97M(2)": 78.7}, {"member": "Ta(NEt2)5", "ωB97M-V": 65.1, "PBE0-D3(BJ)": 74.6, "r²SCAN-D4": 65.8, "ωB97M(2)": 68.0}, {"member": "Mo(NEt2)5", "ωB97M-V": 37.9, "PBE0-D3(BJ)": 49.2, "r²SCAN-D4": 43.0, "ωB97M(2)": 45.6}, {"member": "W(NEt2)5", "ωB97M-V": 39.5, "PBE0-D3(BJ)": 50.5, "r²SCAN-D4": 42.9, "ωB97M(2)": 45.8}], "agreement": {"margin": 4.0, "all methods": {"on_each_member's_sign": {"agree": 4, "disagree": 0}, "on_each_pair's_order": {"agree": 5, "disagree": 0, "too_close_to_tell": 1}}, "PBE0-D3(BJ) against ωB97M-V": {"on_each_member's_sign": {"agree": 4, "disagree": 0}, "on_each_pair's_order": {"agree": 5, "disagree": 0, "too_close_to_tell": 1}, "mean_difference": 10.6, "mean_absolute_difference_as_percent_of_the_mean_size": 19.5, "mean_absolute_difference_in_changes_between_members_as_percent_of_their_mean_size": 4.4}, "r²SCAN-D4 against ωB97M-V": {"on_each_member's_sign": {"agree": 4, "disagree": 0}, "on_each_pair's_order": {"agree": 5, "disagree": 0, "too_close_to_tell": 1}, "mean_difference": 2.75, "mean_absolute_difference_as_percent_of_the_mean_size": 5.1, "mean_absolute_difference_in_changes_between_members_as_percent_of_their_mean_size": 11.0}, "ωB97M(2) against ωB97M-V": {"on_each_member's_sign": {"agree": 4, "disagree": 0}, "on_each_pair's_order": {"agree": 5, "disagree": 0, "too_close_to_tell": 1}, "mean_difference": 5.35, "mean_absolute_difference_as_percent_of_the_mean_size": 9.9, "mean_absolute_difference_in_changes_between_members_as_percent_of_their_mean_size": 12.0}}}, {"quantity": "the saddle point's enthalpy over the separate reactants at 298 K, in kJ/mol", "methods_and_checks": ["Single points, in Gaussian bases, on PBE0-D3(BJ) structures, with shared vibrational and spin–orbit terms. CCSD(T) is in a triple-zeta basis, with MP2's correction to quadruple zeta. A member may never have been made. The check that follows covers only the members that are marked as within it. A check on 9 measured activation energies (of β-hydride elimination from alkyls of B, Al and Ga, and of the decay of SiH4, Si2H6 and GeH4) missed its marks, as only 5 gave a saddle in PBE0. With ωB97M-V added for such saddles, 9 of the same cases give one, and ωB97M-V is off by a mean of 10 kJ/mol (6.3%), and most on Si2H6, whose saddle lies under its products. Its changes between like molecules are 83% off, and too few are clear for a verdict."], "members": [{"member": "Nb(NEt2)5", "ωB97M-V": 270.3, "PBE0-D3(BJ)": 261.6, "r²SCAN-D4": 255.7, "ωB97M(2)": 269.9}, {"member": "Ta(NEt2)5", "ωB97M-V": 288.3, "PBE0-D3(BJ)": 281.8, "r²SCAN-D4": 277.1, "ωB97M(2)": 288.7}, {"member": "Mo(NEt2)5", "ωB97M-V": 264.8, "PBE0-D3(BJ)": 257.7, "r²SCAN-D4": 251.9, "ωB97M(2)": 272.7}, {"member": "W(NEt2)5", "ωB97M-V": 272.1, "PBE0-D3(BJ)": 263.1, "r²SCAN-D4": 257.4, "ωB97M(2)": 274.2}], "agreement": {"margin": 4.0, "all methods": {"on_each_member's_sign": {"agree": 4, "disagree": 0}, "on_each_pair's_order": {"agree": 3, "disagree": 0, "too_close_to_tell": 3}}, "PBE0-D3(BJ) against ωB97M-V": {"on_each_member's_sign": {"agree": 4, "disagree": 0}, "on_each_pair's_order": {"agree": 4, "disagree": 0, "too_close_to_tell": 2}, "mean_difference": -7.83, "mean_absolute_difference_as_percent_of_the_mean_size": 2.9, "mean_absolute_difference_in_changes_between_members_as_percent_of_their_mean_size": 12.6}, "r²SCAN-D4 against ωB97M-V": {"on_each_member's_sign": {"agree": 4, "disagree": 0}, "on_each_pair's_order": {"agree": 4, "disagree": 0, "too_close_to_tell": 2}, "mean_difference": -13.4, "mean_absolute_difference_as_percent_of_the_mean_size": 4.9, "mean_absolute_difference_in_changes_between_members_as_percent_of_their_mean_size": 16.9}, "ωB97M(2) against ωB97M-V": {"on_each_member's_sign": {"agree": 4, "disagree": 0}, "on_each_pair's_order": {"agree": 3, "disagree": 0, "too_close_to_tell": 3}, "mean_difference": 2.5, "mean_absolute_difference_as_percent_of_the_mean_size": 1.0, "mean_absolute_difference_in_changes_between_members_as_percent_of_their_mean_size": 36.8}}}]}